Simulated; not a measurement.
{"formula": "Rh5CuZn4", "space_group": "P4/mmm", "property": "magnetocrystalline anisotropy and orbital moments", "method": {"name": "r²SCAN with spin–orbit coupling, in the projected form, by second variation, summed by tetrahedra", "program": "dft", "known_error": "On 20 ferromagnetic metals in our tests, given their measured structures and orders, it had the measured easy direction for 16 and the anisotropy constant within a factor of two for 10, but another order can reverse its sign. r²SCAN has no unique form for spins that can tilt. On 60 random magnets with small cells, in the DFT code but with smearing, older PAW data and coarser k-meshes, the spin–orbit part in its multicollinear form, which we trust less, differed from the projected form's by a median of 21%, and had the other sign for 6. In the projected form, second variation came within 10% of self-consistent runs for 56 of the 58 of those that had both."}, "notes": ["The anisotropy is for 0 K, and includes the dipolar energy. We haven't tested the orbital moments against measurements.", "An element's sites are numbered as they come in the structure."], "caution": "The crystal's structure or ground state is in some doubt; see the notes after the results.", "structure": {"cell": {"a": 2.978, "c": 14.884}, "sites": [["Rh", "1a", 0, 0, 0], ["Rh", "2g", 0, 0, 0.2009], ["Rh", "2g", 0, 0, 0.4024], ["Cu", "1d", 0.5, 0.5, 0.5], ["Zn", "2h", 0.5, 0.5, 0.1004], ["Zn", "2h", 0.5, 0.5, 0.3016]], "relaxed_in": "r²SCAN", "starting_structure": "a calculated one from the Alexandria database"}, "values": {"anisotropy_constant_MJ_per_m3": 0.88, "anisotropy_energy_meV_per_magnetic_atom": 0.36, "easy_axis": "c", "direction_is_clear_of_the_k_point_error": true, "spin_magnetisation_T": 0.08, "orbital_moments_μB": {"spins along c": {"Rh2": 0.007, "Rh3": 0.055, "Cu": 0.009}, "spins along a": {"Rh2": 0.003, "Rh3": 0.049, "Cu": 0.011}}}, "ground_state": {"method": "r²SCAN", "program": "dft", "energy_above_hull_meV_per_atom": 39, "magnetic_order": "ferromagnetic", "kind_of_order_is_decided_in_this_method": false}, "notes_on_the_results": {"notes": ["Spin–orbit coupling is added to the collinear state by second variation. In r²SCAN the spin moments within atomic spheres are Rh2 0.03, Rh3 0.37, Cu 0.18 μB.", "The easy axis is c. Spins at right angles to it, along a, cost 0.360 meV per magnetic atom more, so K = 0.88 MJ/m³, to within about 0.26 from the k-points and how they are summed.", "In meV per magnetic atom, the energy along a less that along c is made of +0.151 from spin–orbit coupling in second variation with smearing, +0.211 from removing the smearing and −0.002 from the dipolar fields between the atoms (without a sample's shape). Half the change in each element's spin–orbit energy is Rh +0.089, Cu +0.010, Zn +0.001. That splits what two elements cause together equally between them, and would add up to the first part if second order were exact. Here the shares add up to +0.100, which is far from it, so they are at best a rough guide to which element causes the anisotropy.", "Orbital moments are means over a site's atoms, projected on orthogonalised (Löwdin) atomic orbitals, in second variation, and positive where parallel to the atom's spin.", "The anisotropy field 2|K|/M would be 26.2 T and the hardness 12.51, but no field, magnetic hardness or energy product is given as a value where μ₀M is under 0.2 T.", "The dipolar part is summed over the spin density of the run without spin–orbit coupling. It leaves out each atom's field on itself, taking an atom to be all the points that lie nearest to it.", "In its projected form, r²SCAN sees the spin density only along the direction that is being tested, so a tilt of the spins away from that direction has no exchange field.", "The finest k-mesh has 13,689 points. The directions' energies are summed on it by tetrahedra, which have no smearing but converge more slowly with the k-mesh. The density, the spin and orbital moments and the elements' shares have a Gaussian smearing of 0.1 eV. The PAW data and the cutoff, of 495 eV, are the defaults of the DFT code.", "The remaining notes are on the crystal's structure and ground state.", "The magnetic order is undecided, since the lowest states are too close to rank with confidence. DFT often gives a metal weak moments that the real one lacks, so this one's may not be real.", "The ground state leaves out spin–orbit coupling, which is strong on Rh, and can change or remove the moments, and with them the order and any gap."]}, "run_times": {"this_property": ["r²SCAN single point (10 atoms, 507 k-points, spin-polarised): 67 s on 4 vCPUs (Intel Xeon).", "NumPy and SciPy, dipolar sum over the spin density: 12 s on 4 vCPUs (Intel Xeon).", "r²SCAN single point with force-theorem magnetic anisotropy, continued from the converged state, 2 runs (10 atoms, 507 k-points, spin-polarised): 8.6 min (4,056-point k-mesh for the non-self-consistent bands) and 40 min (13,689-point k-mesh for the non-self-consistent bands) on 4 vCPUs (Intel Xeon).", "Together these used 3.3 vCPU-hours."]}}